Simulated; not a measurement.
{"formula": "La8Sb3Te4S", "space_group": "R-3m", "property": "orbital make-up of the electronic states", "method": {"name": "r²SCAN+rVV10, with Löwdin's projections of the states", "program": "our DFT code", "known_error": "In our tests on 61 crystals, our DFT code and VASP agreed within 0.05 eV on a centre and 1 point on a share nine times in ten, but another choice of orbitals often changes a share by 10 to 60% of itself, and typically moves a centre by 0.1 eV, or by 0.3 for an early metal's d and 0.7 for a metal's p."}, "notes": ["Our DFT code projects the states on free atoms' orbitals, made orthogonal by Löwdin's method, and our own script averages over energy, so counts and shares are approximate.", "A shell's centre is the mean energy of the middle 80% of its filled states, over all its element's atoms, and its marks are the means around their 10% and 90% points. Its count includes its share of the bonds, so a formally empty shell has one too.", "Energies are from the Fermi level, and states are counted down to −12 eV, or −17 for La 5d, Sb 5s, Sb 5p, Te 5s, Te 5p and S 3p. A shell may have gaps between its marks, so its centre is a mean and needn't be a level. Weight in a distant band can pull a mark far out, and the centre too.", "Densities of states are of both spins, and are converged to about 5%, except beside narrow peaks and in dips. Those at the Fermi level are averaged over about 0.1 eV, so beside a steep edge they take in its tail.", "The rest of the states lies in shells that aren't named, such as most elements' outer s, or in no orbital, as between the atoms. Most metals' empty p shells aren't projected on, so their neighbours' counts and shares take in part of that weight.", "The d shell of La is wide enough to take in part of the neighbours' states, so its weight in the filled states and at the Fermi level can be too high.", "The f shell of La is empty in the free atom, so its count is mixed in from other states, and its weight in the filled states and at the Fermi level depends much on the projection.", "These states are calculated without spin–orbit coupling, which would split Sb 5p and Te 5p."], "structure": {"cell": {"a": 9.056, "c": 22.383}, "sites": [["La", "6c", 0, 0, 0.2476], ["La", "18h", 0.1605, 0.8395, 0.5778], ["Sb", "9d", 0.5, 0, 0.5], ["Te", "3a", 0, 0, 0], ["Te", "9e", 0.5, 0, 0], ["S", "3b", 0, 0, 0.5]], "relaxed_in": "r²SCAN+rVV10", "starting_structure": "a calculated one from the Alexandria database"}, "values": {"filled_shells": {"La 5d": {"electrons_per_atom": 2.1, "centre_eV": null, "lower_mark_eV": null, "upper_mark_eV": -0.3}, "La 4f": {"electrons_per_atom": 0.2, "centre_eV": -2.04, "lower_mark_eV": -4.3, "upper_mark_eV": -0.1}, "Sb 5s": {"electrons_per_atom": 1.5, "centre_eV": -9.31, "lower_mark_eV": -9.4, "upper_mark_eV": -9.1}, "Sb 5p": {"electrons_per_atom": 3.7, "centre_eV": -2.47, "lower_mark_eV": -3.5, "upper_mark_eV": -2.0}, "Te 5s": {"electrons_per_atom": 1.6, "centre_eV": -12.05, "lower_mark_eV": -12.2, "upper_mark_eV": -11.7}, "Te 5p": {"electrons_per_atom": 4.4, "centre_eV": -3.8, "lower_mark_eV": -4.6, "upper_mark_eV": -2.7}, "S 3p": {"electrons_per_atom": 4.6, "centre_eV": -4.49, "lower_mark_eV": -4.9, "upper_mark_eV": -3.7}}, "states_at_the_fermi_level_per_eV_per_atom": 0.47, "mean_states_per_eV_per_atom_in_ranges_from_the_fermi_level": {"−1.5 to 0 eV": 0.21, "−0.3 to 0 eV": 0.46, "0 to 0.3 eV": 0.51, "0 to 1.5 eV": 1.62}, "shares_at_the_fermi_level_percent": {"La 5d": 74, "La 4f": 14, "Te 5p": 4, "Sb 5p": 3, "the rest": 5}, "states_at_the_fermi_level_per_eV_per_atom_of_its_element": {"La 5d": 0.69, "La 4f": 0.13, "Sb 5s": 0.002, "Sb 5p": 0.08, "Te 5s": 0.003, "Te 5p": 0.069, "S 3p": 0.031}}, "ground_state": {"method": "r²SCAN+rVV10", "program": "our DFT code", "energy_above_hull_meV_per_atom": 27, "magnetic_order": "none"}, "notes_on_the_results": {"notes": ["Part of La 5d lies far down, among the s bands, which pull its lower mark down to −7.9 eV, and can pull its centre too, which comes out at −2.92 eV, so neither is given as a value.", "Within 1.5 eV of the Fermi level the density of states, per eV and atom and averaged over about 0.1 eV, is highest (8.78) at the upper end of that range. Unaveraged, it is under 0.002, as in a gap or a very light band, from about −1.52 to −1.27 eV."]}, "run_times": {"this_property": ["Our DFT code, r²SCAN+rVV10 single point with density of states (16 atoms, 5×5×5 k-mesh, 9×9×9 k-mesh for the density of states): 51 s on 16 vCPUs (AMD EPYC)."]}}